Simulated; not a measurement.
{"formula": "Pb3Sb8S15", "space_group": "C2/c", "property": "orbital make-up of the electronic states", "method": {"name": "r²SCAN+rVV10, with Löwdin's projections of the states", "program": "our DFT code", "known_error": "In our tests on 61 crystals, our DFT code and VASP agreed within 0.05 eV on a centre and 1 point on a share nine times in ten, but another choice of orbitals often changes a share by 10 to 60% of itself, and typically moves a centre by 0.1 eV, or by 0.3 for an early metal's d and 0.7 for a metal's p."}, "notes": ["Our DFT code projects the states on free atoms' orbitals, made orthogonal by Löwdin's method, and our own script averages over energy, so counts and shares are approximate.", "A shell's centre is the mean energy of the middle 80% of its filled states, over all its element's atoms, and its marks are the means around their 10% and 90% points. Its count includes its share of the bonds, so a formally empty shell has one too.", "Energies are from the valence-band top, and states are counted down to −17 eV. A shell may have gaps between its marks, so its centre is a mean and needn't be a level. Weight in a distant band can pull a mark far out, and the centre too.", "The shares of the highest filled and the lowest empty state are means over any states that are degenerate with them. Those within 0.3 eV can differ, since a flatter band nearby can outweigh that state.", "The rest of the states lies in shells that aren't named, such as most elements' outer s, or in no orbital, as between the atoms.", "These states are calculated without spin–orbit coupling, which would split Pb 6p and Sb 5p."], "caution": "The crystal's structure or ground state is in some doubt; see the notes after the results.", "structure": {"cell": {"a": 13.461, "b": 11.715, "c": 17.167, "beta": 94.89}, "sites": [["Pb", "4e", 0, 0.1271, 0.25], ["Pb", "8f", 0.1912, 0.4271, 0.6675], ["Sb", "8f", 0.0883, 0.4487, 0.4194], ["Sb", "8f", 0.0934, 0.1803, 0.8433], ["Sb", "8f", 0.1296, 0.1344, 0.5056], ["Sb", "8f", 0.1383, 0.247, 0.0607], ["S", "4e", 0, 0.6833, 0.25], ["S", "8f", 0.028, 0.0819, 0.0839], ["S", "8f", 0.0315, 0.3647, 0.538], ["S", "8f", 0.0678, 0.3679, 0.1624], ["S", "8f", 0.1438, 0.0482, 0.7455], ["S", "8f", 0.1858, 0.2575, 0.3991], ["S", "8f", 0.2301, 0.3209, 0.8383], ["S", "8f", 0.235, 0.0265, 0.9653]], "relaxed_in": "r²SCAN+rVV10", "starting_structure": "a measured one from the Crystallography Open Database"}, "values": {"filled_shells": {"Pb 6s": {"electrons_per_atom": 2.0, "centre_eV": -6.76, "lower_mark_eV": -9.2, "upper_mark_eV": -1.2}, "Pb 6p": {"electrons_per_atom": 1.5, "centre_eV": null, "lower_mark_eV": null, "upper_mark_eV": -1.2}, "Sb 5s": {"electrons_per_atom": 1.8, "centre_eV": -8.15, "lower_mark_eV": -13.6, "upper_mark_eV": -1.3}, "Sb 5p": {"electrons_per_atom": 2.4, "centre_eV": null, "lower_mark_eV": null, "upper_mark_eV": -1.3}, "S 3p": {"electrons_per_atom": 4.6, "centre_eV": -2.41, "lower_mark_eV": -5.9, "upper_mark_eV": -0.6}}, "shares_within_0.3_eV_of_the_valence_band_top_percent": {"S 3p": 74, "Sb 5s": 11, "Sb 5p": 8, "Pb 6s": 4, "Pb 6p": 1, "the rest": 2}, "shares_within_0.3_eV_of_the_conduction_band_bottom_percent": {"Sb 5p": 51, "S 3p": 21, "Pb 6p": 9, "Sb 5s": 4, "the rest": 14}, "shares_of_the_highest_filled_state_percent": {"S 3p": 74, "Sb 5s": 15, "Sb 5p": 7, "Pb 6s": 1, "Pb 6p": 1, "the rest": 2}, "shares_of_the_lowest_empty_state_percent": {"Sb 5p": 51, "S 3p": 22, "Pb 6p": 7, "Sb 5s": 5, "the rest": 14}}, "ground_state": {"method": "r²SCAN+rVV10", "program": "our DFT code", "energy_above_hull_meV_per_atom": 0, "magnetic_order": "none"}, "notes_on_the_results": {"notes": ["Part of Pb 6p lies far down, among the s bands, which pull its lower mark down to −12.8 eV, and can pull its centre too, which comes out at −3.92 eV, so neither is given as a value.", "Part of Sb 5p lies far down, among the s bands, which pull its lower mark down to −12.1 eV, and can pull its centre too, which comes out at −4.23 eV, so neither is given as a value.", "The remaining notes are on the crystal's structure and ground state.", "Spin–orbit coupling narrows the gap in r²SCAN+rVV10 little, if at all. In our tests on such compounds of Pb, Bi or Po, that gap was typically 20 to 30% narrower than HSE06's, which may itself be too wide."]}, "run_times": {"this_property": ["Our DFT code, r²SCAN+rVV10 single point with density of states (52 atoms, 3×3×3 k-mesh, 196-point k-mesh for the density of states): 5.7 min on 16 vCPUs (AMD EPYC)."]}}